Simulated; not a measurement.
{"formula": "Mg4Se3S", "space_group": "Pmn2_1", "property": "point defect", "of": {"defect": "F on Se's site", "site": ["Se", "4b", 0.2492, 0.3322, 0.1167]}, "method": {"name": "r²SCAN+rVV10 supercell at one k-point, searched from several starting structures in PBEsol, corrected for its size, and set against HSE06's band edges", "program": "VASP 6.6.1, with our DFT code for the band edges and the permittivity, and pydefect 0.10.1 for the correction", "known_error": "Twenty donors' levels were 0.15 eV from measured ones on average, but the seven deeper than 0.1 eV were 0.4 off and the worst 1.4; formation energies were 0.5 eV off for Schottky and Frenkel pairs, nearly all in halides, and a like calculation of neutral oxygen vacancies was 0.8 eV off."}, "notes": ["Charges from +1 to −1 were calculated, in a supercell of 48 atoms whose images lie 9.8 Å apart. There, at one mean-value k-point, away from Γ, VASP relaxed eleven defect structures with PBEsol, and then, with r²SCAN+rVV10, the best at each charge that the defect held. A relaxation stops, often at its first step in the second functional, once it is predicted to gain under 4 meV more in the first or 8 meV in the second, and that gain is counted. One that runs out of steps may have up to 50 meV left. The size correction (after Kumagai and Oba) uses a static permittivity of 6.4 to 7.0 by axis. Of two sites it is on the one that is lowest at a charge of +1, by 0.03 eV in PBEsol. Its other charges were started only there, and on another site its levels may differ.", "The remaining notes are on the crystal's structure and ground state.", "The gap in r²SCAN+rVV10 is typically 20 to 30% too narrow, by our tests."], "caution": "Some of these results are doubtful; see the notes after them.", "structure": {"cell": {"a": 8.323, "b": 7.207, "c": 6.699}, "sites": [["Mg", "2a", 0, 0.1541, 0], ["Mg", "2a", 0, 0.8302, 0.4823], ["Mg", "4b", 0.2429, 0.6712, 0.0006], ["Se", "2a", 0, 0.163, 0.6161], ["Se", "4b", 0.2492, 0.3322, 0.1167], ["S", "2a", 0, 0.8316, 0.1162]], "relaxed_in": "r²SCAN+rVV10", "starting_structure": "a calculated one from the Alexandria database"}, "values": {"host_band_gap_eV": 3.86, "stable_charges": [1, 0, -1], "transition_levels": [{"charges": "+1/0", "above_valence_band_eV": 2.99, "below_conduction_band_eV": 0.87}, {"charges": "0/-1", "above_valence_band_eV": 3.37, "below_conduction_band_eV": 0.49}], "formation_energy_with_fermi_level_at_valence_band_top_eV": {"+1": -0.94, "0": 2.05, "-1": 5.42}, "formation_energy_with_fermi_level_in_mid_gap_eV": 0.99, "growth_for_these_energies": {"favours_the_defect": "most", "chemical_potentials_from_elements_at_0_K_eV": {"F": -5.81, "Se": -2.95}, "in_equilibrium_with": ["the phases into which the crystal would decompose, in its place", "elemental Mg", "solid MgS from the Materials Project", "solid MgF₂ from the Materials Project"]}, "unpaired_electrons": {"+1": 0, "0": 1, "-1": 0}, "capture_of_a_carrier": {"charge_before": 0, "captures": "hole", "zero_phonon_line_eV": 2.99, "relaxation_energy_eV": 0.93, "mean_phonon_energy_meV": 31, "huang_rhys_factor": 30.3, "classical_barrier_to_nonradiative_capture_eV": 1.13, "emission_peak_if_radiative_eV": 2.06, "emission_width_at_300_K_eV": 0.55}}, "ground_state": {"method": "r²SCAN+rVV10", "program": "our DFT code", "energy_above_hull_meV_per_atom": 29, "magnetic_order": "none"}, "notes_on_the_results": {"notes": ["Aligned by the mean electrostatic potential, HSE06's valence-band top lies 0.36 eV below r²SCAN+rVV10's, and its conduction-band bottom 0.03 eV above r²SCAN+rVV10's, whose gap is 3.47 eV with the supercell's settings. Unless it is said below, a deep level stays put while those edges move, so its depth changes by that edge's shift.", "At a charge of +1, it has 3 Mg at 2.12 to 2.16 Å, where Se had 4 Mg at 2.56 Å (of which 1 Mg is now 3.94 Å away), and lies 0.6 Å off the site, and one Mg atom has moved 0.7 Å away from the defect's site. At a charge of 0, with one unpaired electron and 36% of the atoms' spin on one Mg and one F, it has 3 Mg at 2.08 to 2.10 Å, where Se had 4 Mg at 2.56 Å (of which 1 Mg is now 3.45 Å away), and lies 0.9 Å off the site. At a charge of −1, it has 3 Mg at 2.02 to 2.10 Å, where Se had 4 Mg at 2.56 Å (of which 1 Mg is now 3.52 Å away), and lies 1.4 Å off the site.", "These energies put the crystal 29 meV per atom above its competing phases of other formulas, which is within the functional's error, so it is taken as level with them, which narrows the chemical potentials' range or fixes them.", "At a charge of 0 the defect can capture a hole from the valence-band top, which frees 2.99 eV. The atoms then move, by 4.6 amu^½ Å in mass-weighted distance, and give 0.93 eV to phonons, so the emission peaks at 2.06 eV. Of that relaxation, 0.19 eV is the correction for the cell's size, mostly for the ions' polarisation beyond it. The motion and its forces are only those within the cell. By the forces that set off that motion, the phonons' mean energy is 31 meV, and so the Huang–Rhys factor is 30. That makes the band 0.40 eV wide at half its height in the cold, and 0.55 eV at 300 K. The two states' parabolas cross 1.1 eV up, which is the classical barrier to capture without light. Any error in HSE06's gap passes into these energies. Stiff modes rule the phonons' mean energy, so the Huang–Rhys factor is a lower bound. The hole is taken from its band's edge, though by this method it first traps itself in this crystal, by 0.28 eV, which would lower the zero-phonon line by as much. In our tests in GaN, this method's emission peaks were 0.15 to 0.9 eV too low.", "F₂ is taken as no richer than at 1000 K and 1 bar, and all else is at 0 K. With the Fermi level less than 0.94 eV above the valence-band top its energy is below zero, so it would form until it had pushed the Fermi level back.", "Only the nearest neighbours are listed, so longer bonds may be left out. HSE06 often makes so wide a gap too narrow, by a few tenths of an eV or, in the widest, by over 2 eV, so levels may lie further from one edge or both than is given, and one just inside the true gap may be missed. The edges' error also passes into the formation energies of charged states, and of those with a shallow or localised carrier.", "The remaining notes are on the crystal's structure and ground state.", "Learned potentials relaxed some other structures of this formula and put them higher, and DFT didn't calculate them, so one may still be lower."]}, "run_times": {"this_property": ["Our DFT code, r²SCAN single point, 2 runs (16 atoms): 16 s (24 k-points) and 39 s (96 k-points) on 4 vCPUs (AMD EPYC).", "Our DFT code, r²SCAN single point with band energies (16 atoms, 24 k-points, bands at 72 k-points): 21 s on 16 vCPUs (AMD EPYC).", "Our DFT code, r²SCAN single point with band energies, 3 runs (16 atoms): from 16 s (24 k-points, bands at 5 k-points) to 25 s (54 k-points, bands at 4 k-points) on 4 vCPUs (AMD EPYC), summing to 60 s.", "Our DFT code, HSE06 single point (16 atoms, 3×3×3 k-mesh): 69 s on 16 vCPUs (AMD EPYC).", "Our DFT code, r²SCAN DFPT Γ-point phonons, permittivity and Born charges with their ground state (16 atoms, 24 k-points, further k-points of its own for the field's response): 83 s on 16 vCPUs (AMD EPYC).", "pydefect, finite-size charge corrections, 12 runs: 2 to 6 s each on 4 vCPUs (Intel Xeon), summing to 30 s.", "Its runs, timed or not, include those on the perfect crystal, and any on an element, but not those behind its hull of competing phases."]}}